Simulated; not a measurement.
{"formula": "Cu3Sc2(SeO3)6", "space_group": "P2_1/c", "property": "electric field gradients and quadrupole couplings", "method": {"name": "r²SCAN+U (U = 3 eV on Cu)", "program": "dft", "known_error": "In our tests on 74 crystals, none a known magnet or with a U, 83 quadrupole couplings lay typically 10% from the measured ones, but small ones can be far off, and in four salts with nearly degenerate d orbitals Fe's Mössbauer splittings were mostly 1.6 to 3 times too large."}, "notes": ["The gradients are for atoms at rest. Vzz is the tensor's principal value of largest size. A coupling is the size of eQVzz/h, for the isotope's tabulated quadrupole moment Q (Stone, IAEA, INDC(NDS)-0833, 2021). A site's number counts its element's sites in the structure's order.", "The gradients are those of the magnetic state, whose order, uneven filling of the orbitals or slight distortion can give a site a gradient or an asymmetry that the structure's symmetry forbids. Where it makes a site's atoms differ, the largest is given. An NQR line leaves out the hyperfine field of that order, which would split it.", "The remaining notes are on the crystal's structure and ground state.", "In our tests on ten oxides and oxychlorides of divalent Cu, the gap in r²SCAN with a U missed measured ones by 0.4 eV on average, and was from 1.0 too narrow to 0.4 too wide.", "r²SCAN+U can choose the wrong magnetic order, or give one to a crystal that really has none."], "caution": "The crystal's structure or ground state is in some doubt; see the notes after the results.", "structure": {"cell": {"a": 5.532, "b": 19.448, "c": 9.285, "beta": 124}, "sites": [["Cu", "2a", 0, 0, 0], ["Cu", "4e", 0.2922, 0.0112, 0.676], ["Sc", "4e", 0.2715, 0.1539, 0.2416], ["Se", "4e", 0.0283, 0.7202, 0.052], ["Se", "4e", 0.2338, 0.5911, 0.8543], ["Se", "4e", 0.4283, 0.613, 0.4774], ["O", "4e", 0.0113, 0.7103, 0.2284], ["O", "4e", 0.0658, 0.1958, 0.9935], ["O", "4e", 0.0864, 0.5766, 0.3959], ["O", "4e", 0.124, 0.5365, 0.9542], ["O", "4e", 0.2956, 0.5332, 0.7365], ["O", "4e", 0.3327, 0.0554, 0.8732], ["O", "4e", 0.3943, 0.7237, 0.1471], ["O", "4e", 0.4198, 0.1043, 0.4805], ["O", "4e", 0.4771, 0.5901, 0.3169]], "relaxed_in": "r²SCAN+U (U = 3 eV on Cu)", "starting_structure": "a guess, made by putting other elements into another crystal's structure, and relaxing or resizing it with learned potentials"}, "values": {"sites": {"Cu1": {"Vzz_1e21_V_per_m2": -13.3, "asymmetry": 0.03, "Vzz_axis": "at 87° to its shortest bond (to O)", "isotope": "63Cu", "quadrupole_coupling_size_MHz": 70.6, "highest_NQR_line_MHz": 35.3}, "Cu2": {"Vzz_1e21_V_per_m2": -17.9, "asymmetry": 0.77, "Vzz_axis": "at 88° to its shortest bond (to O)", "isotope": "63Cu", "quadrupole_coupling_size_MHz": 95.1, "highest_NQR_line_MHz": 52.0}, "Sc": {"Vzz_1e21_V_per_m2": 2.04, "asymmetry": 0.22, "isotope": "45Sc", "quadrupole_coupling_size_MHz": 10.9, "highest_NQR_line_MHz": 2.32}, "Se1": {"Vzz_1e21_V_per_m2": -33.9, "asymmetry": 0.07}, "Se2": {"Vzz_1e21_V_per_m2": -35.6, "asymmetry": 0.12}, "Se3": {"Vzz_1e21_V_per_m2": -35.2, "asymmetry": 0.12}, "O1": {"Vzz_1e21_V_per_m2": 13.5, "asymmetry": 0.09, "isotope": "17O", "quadrupole_coupling_size_MHz": 8.35, "highest_NQR_line_MHz": 2.5}, "O2": {"Vzz_1e21_V_per_m2": 13.8, "asymmetry": 0.06, "isotope": "17O", "quadrupole_coupling_size_MHz": 8.53, "highest_NQR_line_MHz": 2.56}, "O3": {"Vzz_1e21_V_per_m2": 14.0, "asymmetry": 0.53, "isotope": "17O", "quadrupole_coupling_size_MHz": 8.67, "highest_NQR_line_MHz": 2.48}, "O4": {"Vzz_1e21_V_per_m2": 13.1, "asymmetry": 0.68, "isotope": "17O", "quadrupole_coupling_size_MHz": 8.09, "highest_NQR_line_MHz": 2.26}, "O5": {"Vzz_1e21_V_per_m2": 13.5, "asymmetry": 0.79, "isotope": "17O", "quadrupole_coupling_size_MHz": 8.34, "highest_NQR_line_MHz": 2.28}, "O6": {"Vzz_1e21_V_per_m2": 14.2, "asymmetry": 0.44, "isotope": "17O", "quadrupole_coupling_size_MHz": 8.77, "highest_NQR_line_MHz": 2.54}, "O7": {"Vzz_1e21_V_per_m2": 13.6, "asymmetry": 0.1, "isotope": "17O", "quadrupole_coupling_size_MHz": 8.42, "highest_NQR_line_MHz": 2.52}, "O8": {"Vzz_1e21_V_per_m2": 13.8, "asymmetry": 0.25, "isotope": "17O", "quadrupole_coupling_size_MHz": 8.52, "highest_NQR_line_MHz": 2.53}, "O9": {"Vzz_1e21_V_per_m2": 13.7, "asymmetry": 0.25, "isotope": "17O", "quadrupole_coupling_size_MHz": 8.49, "highest_NQR_line_MHz": 2.52}}}, "ground_state": {"method": "r²SCAN+U", "program": "dft", "energy_above_hull_meV_per_atom": 0, "magnetic_order": "antiferromagnetic"}, "notes_on_the_results": {"notes": ["By Löwdin's projections, Cu1's d orbitals hold 9.25 electrons, and dxy + dx²−y² − (dxz + dyz)/2 − dz² is −0.67, with z along the axis of Vzz; Cu2's d orbitals hold 9.24 electrons, and dxy + dx²−y² − (dxz + dyz)/2 − dz² is −0.66, with z along the axis of Vzz. These counts move charge from anions to cations, so they compare only between sites with like neighbours, and to about 0.03 electron. A positive imbalance makes Vzz more positive, but uneven p orbitals, which aren't counted, often outweigh it.", "The remaining notes are on the crystal's structure and ground state.", "The electrons with a U may settle in several states, and this is the lowest that a search found in this cell."]}, "run_times": {"this_property": ["r²SCAN+U single point with electric field gradients (116 atoms, 24 k-points, spin-polarised): 14 min on 32 vCPUs (AMD EPYC).", "r²SCAN+U single point (116 atoms, 24 k-points, spin-polarised): 12 min on 32 vCPUs (AMD EPYC).", "Together these used 14 vCPU-hours."]}}